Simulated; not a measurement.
{"title": "PH₂C(CH₃)₃(g) → PH₂* + C(CH₃)₃*, at an adatom and the nearest rest atom (bare Ge and bare Ge) on Ge(111)-2×2 with adatoms", "sort": "dissociative adsorption", "process": "epitaxy on Ge from the vapour, or its doping, pretreatment or contamination", "equation": "PH₂C(CH₃)₃(g) → PH₂* + C(CH₃)₃*", "surface": "Ge(111)-2×2 with adatoms: one adatom over a second-layer atom (the T4 site) and one rest atom in each 2×2 unit, as a model of the clean face's larger reconstruction. It is clean. The site is an adatom and the nearest rest atom (Ge and Ge), which are bare. In the equation, * marks a group on the surface.", "molecules": ["tert-butylphosphine"], "series": [{"series": "dissociative adsorption, as the reaction changes (crystal: Ge; face: (111)-2×2 with adatoms; cover of the other sites: none; at an adatom and the nearest rest atom (bare Ge and bare Ge))", "what_changes": "the reaction", "here": "PH₂C(CH₃)₃(g) → PH₂* + C(CH₃)₃*"}, {"series": "dissociative adsorption, as the crystal changes (reaction: PH₂C(CH₃)₃(g) → PH₂* + C(CH₃)₃*; face: (111)-2×2 with adatoms; cover of the other sites: none; site: an adatom and the nearest rest atom)", "what_changes": "the crystal", "here": "Ge, at an adatom and the nearest rest atom (bare Ge and bare Ge)"}], "method": {"slab": "The slab has 8 atomic layers, and was built at the bulk's r²SCAN+rVV10 lattice constants. Its lowest two layers are held, as is the underside's ending of H. The top's reconstruction and cover were chosen, and weren't tested against others. For this record DFT relaxed all but the 36 held atoms of the slab's 111 (Ge₉₉H₁₂), in a periodic cell of 13.86 by 13.86 Å at 60° (1.66 nm²) that is 32.5 Å high.", "dft": "Plane-wave PAW DFT in our DFT code, with a cutoff of 510 eV (around which the plane waves fade out), a 2×2 mesh of k-points shifted from Γ by 0.5 and 0.5 of a step, Gaussian smearing of 0.02 eV and a dipole correction. Each gas is one molecule in a box, at the same cutoff. Structures were converged on r²SCAN+rVV10's own forces, to 0.03 eV/Å unless a doubt says otherwise, by our optimiser, in which a learned potential only chooses the next point. Each energy is then a single point with a search for lower electronic states, magnetic ones included. The values in HSE06-D3(BJ), rev-vdW-DF2 and RPBE are such single points on r²SCAN+rVV10's structures, and not those methods' own minima or saddles. RPBE has no dispersion term, so can put a state that dispersion binds, as it does a large adsorbed molecule, far too high.", "search": "Paths were searched with the potential PET-MAD (PET-MAD-S 1.6, learned from r²SCAN without spin), with D3(BJ) added. From 4 choices of reacting atoms it relaxed 101 poses with the bonds half made, tried to climb from 13 of them to saddles, and drove the bonds from 10 other starts, and found 5 paths, repeats included. The choices were of these sorts: PH₂ goes to the Ge adatom and C(CH₃)₃ to the Ge rest atom; PH₂ goes to the Ge rest atom and C(CH₃)₃ to the Ge adatom. 2 of the lowest paths were then tried in DFT. The record gives one that runs downhill from the gas if there is one, and otherwise the lowest, preferring those without side reactions. Each saddle has a negative curvature in DFT, and was followed down on both sides. A lower path, or another reaction altogether, may exist. Any barrier between the gas and the path's start wasn't searched for in DFT.", "zero_point_terms": "They are harmonic, from the vibrations of 18 atoms at and around the reacting bonds, with all the others held. Each is for r²SCAN+rVV10's own states, and needn't suit a method whose value is between others. None is given for a value whose free molecule isn't wholly among those atoms.", "warnings": "The optimiser's points go through the program's interface for dynamics, which can warn of a trajectory's energy whenever the search jumps to an unrelated structure. A real change of electronic state at a given structure shows against its single point, and is then listed as a doubt."}, "known_errors": ["This sort of step missed our check against measurements. Against 3 measured activation energies of hydrides' and HCl's sticking on Si(001) and Ge(001), with zero-point terms added and the lowest of our mechanisms for each, r²SCAN+rVV10 was off by 0.33 eV on average (98% of their mean size), and too low in each. On the same structures the error was 0.26 eV (77%) in HSE06-D3(BJ), 0.21 eV (62%) in rev-vdW-DF2, 0.19 eV (57%) in RPBE. An apparent activation energy of sticking is only a rough measure of the saddle's energy from the gas.", "In 94 random steps of this kind, a second search with two to four times the tries found a path more than 0.1 eV lower, or one with no barrier, in 6, where barriers averaged 1.0 eV. Six slower ones hadn't ended, and neither search can find a mechanism that wasn't among its routes.", "On our structures, mostly of non-metals, VASP's single points repeated 133 of r²SCAN+rVV10's barriers to 0.008 eV on average (1% of their mean size), and 159 reaction energies to 0.012 eV (1%). A finer k-mesh moved such values by under 0.01 eV on average (under 1%), and by 0.17 eV at most.", "Energies are electronic ones, extrapolated to no smearing, with no zero-point, thermal or entropy terms and no spin–orbit coupling. They hold for this slab and coverage, and the slab's size wasn't varied for this case."], "doubts": ["Some of these results are doubtful; see the notes after them."], "reacting_bonds": {"site_and_mechanism": "PH₂ goes to the Ge rest atom and C(CH₃)₃ to the Ge adatom", "bonds_to_form": ["P112–Ge3", "C113–Ge110"], "bonds_to_break": ["P112–C113"], "bonds_free_to_break_or_stay": ["Ge110–Ge4"]}, "outcome": "One saddle was found on the path.", "values": [{"quantity": "barrier", "definition": "The energy of the saddle less that of the adsorbed complex. The path itself starts 0.19 eV above the latter, and no barrier between those two was calculated.", "eV": {"r²SCAN+rVV10": 1.47, "HSE06-D3(BJ)": 1.7, "rev-vdW-DF2": 1.36, "RPBE": 1.27}, "agreement": "The slab's 3 methods with dispersion span 0.34 eV, or 23% of r²SCAN+rVV10's value.", "zero_point_term_to_add_eV": {"r²SCAN+rVV10": -0.05}}, {"quantity": "saddle's energy from the gas", "definition": "The energy of the saddle less that of the reactants apart. It's negative where the saddle lies below the gas's level.", "eV": {"r²SCAN+rVV10": 0.65, "HSE06-D3(BJ)": 0.62, "rev-vdW-DF2": 0.75, "RPBE": 1.46}, "agreement": "The slab's 3 methods with dispersion agree on the sign, and span 0.13 eV, or 20% of r²SCAN+rVV10's value. RPBE, without dispersion, has the same sign as r²SCAN+rVV10."}, {"quantity": "reverse barrier", "definition": "The energy of the saddle less that of the path's end.", "eV": {"r²SCAN+rVV10": 1.88, "HSE06-D3(BJ)": 2.08, "rev-vdW-DF2": 1.61, "RPBE": 1.58}, "agreement": "The slab's 3 methods with dispersion span 0.47 eV, or 25% of r²SCAN+rVV10's value.", "zero_point_term_to_add_eV": {"r²SCAN+rVV10": -0.02}}, {"quantity": "largest rise", "definition": "Each method's own largest rise from one state to a later one, between the reactants and the products, among the states that it calculated. In r²SCAN+rVV10 it's from the adsorbed complex to the saddle.", "eV": {"r²SCAN+rVV10": 1.47, "HSE06-D3(BJ)": 1.7, "rev-vdW-DF2": 1.36, "RPBE": 1.46}, "agreement": "The slab's 3 methods with dispersion span 0.34 eV, or 23% of r²SCAN+rVV10's value.", "zero_point_term_to_add_eV": {"r²SCAN+rVV10": -0.05}}, {"quantity": "adsorption energy", "definition": "The energy of the adsorbed complex less that of the reactants apart. It's negative where the gas binds. In that state Ge3–P112 formed already, though none of the step's bonds has parted. Only places near the reacting sites were searched.", "eV": {"r²SCAN+rVV10": -0.82, "HSE06-D3(BJ)": -1.08, "rev-vdW-DF2": -0.61, "RPBE": 0.19}, "agreement": "The slab's 3 methods with dispersion agree on the sign, and span 0.47 eV, or 57% of r²SCAN+rVV10's value. RPBE, without dispersion, has the opposite sign to r²SCAN+rVV10."}, {"quantity": "reaction energy", "definition": "The energy of the path's end less that of the reactants apart. It's negative where the step releases energy. The product is the minimum in which this path ends, and may not be the lowest.", "eV": {"r²SCAN+rVV10": -1.23, "HSE06-D3(BJ)": -1.46, "rev-vdW-DF2": -0.87, "RPBE": -0.12}, "agreement": "The slab's 3 methods with dispersion agree on the sign, and span 0.59 eV, or 48% of r²SCAN+rVV10's value. RPBE, without dispersion, has the same sign as r²SCAN+rVV10."}, {"quantity": "reaction energy to the lowest product found", "definition": "The same equation's energy, to the lowest product of this equation alone that DFT met in its search for paths, relaxed again. This case's series take this value. In it Ge3 is bonded to P112, Ge15, Ge14 and Ge17; Ge4 is bonded to Ge16, Ge13, Ge18 and Ge110; Ge110 is bonded to C113, Ge4, Ge6, Ge2 and Ge16; P112 is bonded to H126, H127 and Ge3; C113 is bonded to C118, C122, C114 and Ge110.", "eV": {"r²SCAN+rVV10": -1.37, "HSE06-D3(BJ)": -1.59, "rev-vdW-DF2": -1.01, "RPBE": -0.42}, "agreement": "The slab's 3 methods with dispersion agree on the sign, and span 0.58 eV, or 42% of r²SCAN+rVV10's value. RPBE, without dispersion, has the same sign as r²SCAN+rVV10."}], "rate_constants": {"about": "log₁₀ of rates in s⁻¹ over one saddle at one site, by harmonic transition-state theory. Each takes its method's energies, and r²SCAN+rVV10's quantum vibrations of the atoms that the zero-point terms cover, with those under 50 cm⁻¹ raised to that. The spread is that of the methods with dispersion. It isn't the whole error, since tunnelling, other paths, anharmonic motion and the other atoms' entropy are left out. None is given where a barrier is too low for the theory, or from a molecule that the method binds by under 3kT. They haven't been checked against measurements, and aren't rates of growth or etching.", "tables": [{"of": "From the adsorbed complex over the saddle. The molecule can desorb instead, so this doesn't rank gases by how readily they react.", "rates": [{"celsius": 300, "log10_per_second": {"r²SCAN+rVV10": -0.1, "HSE06-D3(BJ)": -2.1, "rev-vdW-DF2": 0.9, "RPBE": null}, "spread_in_decades": 3.0}, {"celsius": 400, "log10_per_second": {"r²SCAN+rVV10": 1.8, "HSE06-D3(BJ)": 0.1, "rev-vdW-DF2": 2.6, "RPBE": null}, "spread_in_decades": 2.5}, {"celsius": 500, "log10_per_second": {"r²SCAN+rVV10": 3.2, "HSE06-D3(BJ)": 1.7, "rev-vdW-DF2": 3.9, "RPBE": null}, "spread_in_decades": 2.2}]}, {"of": "Backwards from the path's end over the saddle.", "rates": [{"celsius": 300, "log10_per_second": {"r²SCAN+rVV10": -3.6, "HSE06-D3(BJ)": -5.4, "rev-vdW-DF2": -1.2, "RPBE": -1.0}, "spread_in_decades": 4.2}, {"celsius": 400, "log10_per_second": {"r²SCAN+rVV10": -1.1, "HSE06-D3(BJ)": -2.6, "rev-vdW-DF2": 0.9, "RPBE": 1.1}, "spread_in_decades": 3.5}, {"celsius": 500, "log10_per_second": {"r²SCAN+rVV10": 0.7, "HSE06-D3(BJ)": -0.6, "rev-vdW-DF2": 2.4, "RPBE": 2.6}, "spread_in_decades": 3.0}]}]}, "notes": ["Where two minima follow each other on the path, the saddle between them wasn't located. They can differ in conformation or in bonding."], "states": {"about": "All of these are r²SCAN+rVV10's, unless a key names another method. An atom's number is its place in the cell, and a bonded neighbour is any atom within about 1.3 times the sum of the covalent radii, which at a saddle can be a mere contact. Energies count from the surface before the step, with any arriving gas far away. An imaginary wavenumber is from DFT's curvature along a direction that the optimiser's model gave, so its size is a lower limit. Stiff vibrations are the harmonic ones above 1300 cm⁻¹, of the atoms around the reacting bonds alone. Bader's charges are left out where their basins were doubtful, and on a slab with covalent bonds between like atoms, where their signs can mislead. Löwdin's are on another scale, and are too positive by the electrons that their orbitals miss, as their mean shows. A slab's gap and edges are those of the whole thin slab at its k-points, surface states and underside included, so they aren't the material's own. Those points omit Γ, so they can overstate even the slab's gap, and serve only to compare states. Where a molecule has no bound empty level, its LUMO is a state of its box. The dipole is the whole cell's, and is positive where its positive end is on top.", "in_order": [{"state": "the surface before the step", "is": "a minimum", "lengths_Å": {"Ge110–Ge4": 2.63}, "bonded_neighbours_Å": {"Ge3": "Ge14 2.48, Ge17 2.48, Ge15 2.48", "Ge4": "Ge16 2.49, Ge13 2.50, Ge18 2.50, Ge110 2.63", "Ge110": "Ge16 2.59, Ge2 2.62, Ge4 2.63, Ge6 2.63"}, "loewdin_charges_e": {"Ge3": -0.09, "Ge4": 0.03, "Ge110": 0.11, "mean of all atoms": 0.03}, "gap_eV": {"r²SCAN+rVV10": 0.6, "HSE06-D3(BJ)": 0.87}, "band_edges_from_the_vacuum_eV": {"r²SCAN+rVV10": {"highest_filled": -4.81, "lowest_empty": -4.21}, "HSE06-D3(BJ)": {"highest_filled": -4.88, "lowest_empty": -4.0}}, "dipole_e_Å": -0.27}, {"state": "the arriving gas", "is": "a molecule of PC₄H₁₁", "lengths_Å": {"P112–C113": 1.88}, "stiff_vibrations_per_cm": [2367, 2375], "bonded_neighbours_Å": {"P112": "H127 1.42, H126 1.42, C113 1.88", "C113": "C118 1.53, C122 1.53, C114 1.53, P112 1.88"}, "loewdin_charges_e": {"P112": 0.2, "C113": -0.04, "mean of all atoms": 0.03}, "homo_lumo_gap_eV": {"r²SCAN+rVV10": 5.8, "HSE06-D3(BJ)": 6.06}}, {"state": "the adsorbed complex", "is": "a minimum off the path, the lowest that was found with the gas whole, which may lie at another site", "energy_eV": -0.82, "lengths_Å": {"P112–C113": 1.85, "P112–Ge3": 2.36, "P112–Ge17": 3.41}, "stiff_vibrations_per_cm": [2380, 2415], "bonded_neighbours_Å": {"Ge3": "P112 2.36, Ge14 2.44, Ge15 2.45, Ge17 2.46", "Ge17": "Ge3 2.46, Ge29 2.48, Ge6 2.50, Ge7 2.51", "P112": "H127 1.41, H126 1.41, C113 1.85, Ge3 2.36", "C113": "C118 1.53, C114 1.53, C122 1.53, P112 1.85"}, "loewdin_charges_e": {"Ge3": 0.05, "Ge17": 0.01, "P112": 0.6, "C113": -0.05, "mean of all atoms": 0.03}, "gap_eV": {"r²SCAN+rVV10": 0.29, "HSE06-D3(BJ)": 0.51}, "dipole_e_Å": 0.48}, {"state": "the path's start", "is": "a minimum", "energy_eV": -0.64, "lengths_Å": {"P112–Ge3": 5.35, "C113–Ge110": 3.78, "P112–C113": 1.86, "Ge110–Ge4": 2.63}, "other_bonds_since_the_reactants": "Ge110–P112 formed"}, {"state": "intermediate 1", "is": "a minimum", "energy_eV": -0.66, "lengths_Å": {"P112–Ge3": 6.23, "C113–Ge110": 3.8, "P112–C113": 1.86, "Ge110–Ge4": 2.58}, "other_bonds_since_the_reactants": "Ge110–P112 formed"}, {"state": "the saddle", "is": "a saddle", "energy_eV": 0.65, "lengths_Å": {"P112–Ge3": 2.44, "C113–Ge110": 2.88, "P112–C113": 2.43, "Ge110–Ge4": 3.51}, "angles_deg": {"C113–P112–Ge3": 178, "P112–C113–Ge110": 54, "Ge4–Ge110–C113": 137}, "imaginary_wavenumber_per_cm": 139, "stiff_vibrations_per_cm": [2367, 2412], "bonded_neighbours_Å": {"Ge3": "Ge17 2.42, Ge14 2.42, Ge15 2.45, P112 2.44", "Ge4": "Ge13 2.51, Ge18 2.51, Ge16 2.52", "Ge110": "P112 2.44, Ge2 2.62, Ge6 2.63, Ge16 2.88", "P112": "H126 1.41, H127 1.41, Ge3 2.44, Ge110 2.44", "C113": "C122 1.51, C114 1.51, C118 1.51"}, "loewdin_charges_e": {"Ge3": -0.02, "Ge4": -0.12, "Ge110": 0.1, "P112": 0.37, "C113": 0.0, "mean of all atoms": 0.03}, "gap_eV": {"r²SCAN+rVV10": 0.48, "HSE06-D3(BJ)": 0.72}, "dipole_e_Å": 0.26}, {"state": "the path's end", "is": "a minimum", "energy_eV": -1.23, "lengths_Å": {"P112–Ge3": 2.35, "C113–Ge110": 2.03, "P112–C113": 3.62, "Ge110–Ge4": 3.99}, "stiff_vibrations_per_cm": [2401, 2426], "bonded_neighbours_Å": {"Ge3": "P112 2.35, Ge15 2.43, Ge14 2.44, Ge17 2.44", "Ge4": "Ge13 2.50, Ge18 2.50, Ge16 2.53", "Ge110": "C113 2.03, P112 2.43, Ge2 2.57, Ge6 2.57", "P112": "H127 1.41, H126 1.41, Ge3 2.35, Ge110 2.43", "C113": "C118 1.52, C114 1.53, C122 1.53, Ge110 2.03"}, "loewdin_charges_e": {"Ge3": 0.07, "Ge4": -0.17, "Ge110": 0.3, "P112": 0.27, "C113": -0.05, "mean of all atoms": 0.03}, "gap_eV": {"r²SCAN+rVV10": 0.47, "HSE06-D3(BJ)": 0.73}, "dipole_e_Å": 0.36, "other_bonds_since_the_reactants": "Ge110–P112 formed, and Ge16–Ge110 parted"}]}, "structures": {"about": "Positions in Å of the reacting groups and the atoms that hold them, with the vacuum along +z. The slab is periodic in its plane, so two bonded atoms may be printed a cell apart. The minima and saddles are r²SCAN+rVV10's.", "the path's start": "Ge2 9.32 0.15 18.02; Ge3 5.77 1.99 18.76; Ge4 12.54 1.99 18.02; Ge6 9.30 3.86 18.01; Ge13 13.76 -0.14 17.51; Ge14 6.86 0.15 17.51; Ge15 3.63 2.01 17.51; Ge16 10.39 2.00 16.78; Ge17 6.84 3.85 17.51; Ge18 13.76 4.13 17.52; Ge110 10.37 1.98 19.50; P112 10.02 1.49 21.98; C113 10.58 -0.16 22.62; C114 12.10 -0.21 22.45; H115 12.47 -1.18 22.78; H116 12.39 -0.09 21.40; H117 12.60 0.56 23.04; C118 10.19 -0.31 24.09; H119 10.54 -1.28 24.45; H120 10.65 0.47 24.71; H121 9.11 -0.26 24.22; C122 9.91 -1.25 21.77; H123 10.24 -2.23 22.14; H124 8.82 -1.20 21.84; H125 10.21 -1.18 20.72; H126 8.64 1.52 22.31; H127 10.50 2.39 22.96", "the saddle": "Ge2 9.24 0.08 18.05; Ge3 5.86 2.00 18.15; Ge4 12.72 2.00 18.53; Ge6 9.24 3.93 18.05; Ge13 13.76 -0.04 17.50; Ge14 6.90 -0.01 17.29; Ge15 3.50 2.01 17.49; Ge16 10.60 2.01 17.17; Ge17 6.90 4.02 17.30; Ge18 13.76 4.04 17.50; Ge110 9.45 2.00 19.82; P112 7.05 1.96 20.27; C113 8.20 1.87 22.41; C114 8.98 3.13 22.71; H115 9.00 3.31 23.79; H116 10.01 3.09 22.35; H117 8.50 4.02 22.26; C118 6.91 1.84 23.19; H119 7.17 1.78 24.26; H120 6.31 2.74 23.06; H121 6.29 0.97 22.97; C122 8.96 0.57 22.57; H123 8.97 0.27 23.62; H124 8.47 -0.25 22.02; H125 9.99 0.64 22.22; H126 6.43 0.81 20.80; H127 6.41 3.06 20.89", "the path's end": "Ge2 9.24 0.18 18.12; Ge3 5.77 2.00 17.92; Ge4 12.70 2.00 18.53; Ge6 9.24 3.82 18.13; Ge13 13.73 -0.03 17.49; Ge14 6.92 -0.05 17.29; Ge15 3.39 2.01 17.45; Ge16 10.59 2.00 17.13; Ge17 6.92 4.06 17.29; Ge18 13.73 4.03 17.49; Ge110 8.96 1.99 19.92; P112 6.54 2.00 20.14; C113 9.78 1.96 21.77; C114 10.63 3.22 21.91; H115 11.12 3.22 22.89; H116 11.42 3.26 21.15; H117 10.04 4.13 21.83; C118 8.69 1.93 22.84; H119 9.16 1.90 23.83; H120 8.05 2.82 22.81; H121 8.06 1.04 22.76; C122 10.64 0.70 21.85; H123 11.13 0.66 22.83; H124 10.05 -0.21 21.72; H125 11.43 0.71 21.09; H126 6.03 0.91 20.89; H127 6.04 3.09 20.89"}, "notes_on_the_results": {"doubts": ["By the path's end, Ge16–Ge110 parted too. The equation doesn't show that, and the energies include it."]}, "run_times": ["relaxations with the learned potential PET-MAD and D3(BJ) (111 atoms): 57 s on 8 vCPUs (AMD EPYC).", "search for the step's paths with the learned potential PET-MAD and D3(BJ) (127 atoms): 3,102 s on 16 vCPUs (AMD EPYC).", "r²SCAN+rVV10 relaxation in our DFT code, with the learned potential PET-MAD choosing the steps, 7 runs (111 to 127 atoms): 125 to 1,304 s each on 16 vCPUs (AMD EPYC, Intel Xeon).", "r²SCAN+rVV10 single point in our DFT code, with a search for lower electronic states, 11 runs (111 to 127 atoms): 493 to 4,489 s each on 16 vCPUs (AMD EPYC, Intel Xeon).", "r²SCAN+rVV10 relaxation of a molecule in our DFT code, with the learned potential PET-MAD choosing the steps (16 atoms): 19 s on 8 vCPUs (AMD EPYC).", "r²SCAN+rVV10 single point of a molecule in our DFT code, with a search for lower electronic states (16 atoms): 26 s on 8 vCPUs (AMD EPYC).", "r²SCAN+rVV10 search for saddles and their ends in our DFT code, with the learned potential PET-MAD choosing the steps (127 atoms): 52,729 s on 16 vCPUs (Intel Xeon).", "search for the lowest product with the learned potential PET-MAD and D3(BJ) (127 atoms): 346 s on 16 vCPUs (AMD EPYC).", "rev-vdW-DF2 single point in our DFT code, with a search for lower electronic states, 2 runs (111 to 127 atoms): 284 to 736 s each on 16 vCPUs (AMD EPYC, Intel Xeon).", "RPBE single point in our DFT code, with a search for lower electronic states, 2 runs (111 to 127 atoms): 413 to 1,176 s each on 16 vCPUs (AMD EPYC, Intel Xeon).", "HSE06-D3(BJ) single point in our DFT code, with a search for lower electronic states (127 atoms): 48 s on one H100.", "rev-vdW-DF2 single point of a molecule in our DFT code, with a search for lower electronic states (16 atoms): 16 s on 8 vCPUs (AMD EPYC).", "RPBE single point of a molecule in our DFT code, with a search for lower electronic states (16 atoms): 11 s on 8 vCPUs (AMD EPYC).", "HSE06-D3(BJ) single point of a molecule in our DFT code, with a search for lower electronic states (16 atoms): 23 s on 8 vCPUs (AMD EPYC).", "HSE06-D3(BJ) single point in our DFT code, with a search for lower electronic states (111 atoms): 895 s on 32 vCPUs (Intel Xeon).", "rev-vdW-DF2 single points on 3 structures in our DFT code, with a search for lower electronic states (127 atoms): 1,703 s on 16 vCPUs (Intel Xeon).", "RPBE single points on 3 structures in our DFT code, with a search for lower electronic states (127 atoms): 1,284 s on 16 vCPUs (Intel Xeon).", "HSE06-D3(BJ) single points on 3 structures in our DFT code, with a search for lower electronic states (127 atoms): 145 s on one H100.", "r²SCAN+rVV10 force constants by finite differences in our DFT code, 4 runs (111 to 127 atoms): 2,584 to 11,285 s each on 16 vCPUs (AMD EPYC, Intel Xeon).", "r²SCAN+rVV10 force constants by finite differences in our DFT code (16 atoms): 229 s on 8 vCPUs (AMD EPYC)."]}